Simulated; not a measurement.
{"formula": "WTe3O12", "space_group": "P-1", "property": "orbital make-up of the electronic states", "method": {"name": "r²SCAN, with Löwdin's projections of the states", "program": "our DFT code", "known_error": "In our tests on 61 crystals, our DFT code and VASP agreed within 0.05 eV on a centre and 1 point on a share nine times in ten, but another choice of orbitals often changes a share by 10 to 60% of itself, and typically moves a centre by 0.1 eV, or by 0.3 for an early metal's d and 0.7 for a metal's p."}, "notes": ["Our DFT code projects the states on free atoms' orbitals, made orthogonal by Löwdin's method, and our own script averages over energy, so counts and shares are approximate.", "A shell's centre is the mean energy of the middle 80% of its filled states, over all its element's atoms, and its marks are the means around their 10% and 90% points. Its count includes its share of the bonds, so a formally empty shell has one too.", "What a shell has below the lowest energy that is counted, as in the 2s bands of N, O and F, is left out, so its count can be short.", "Energies are from the valence-band top, and states are counted down to −12 eV, or −17 for Te 5s. A shell may have gaps between its marks, so its centre is a mean and needn't be a level. Weight in a distant band can pull a mark far out, and the centre too.", "The shares of the highest filled and the lowest empty state are means over any states that are degenerate with them. Those within 0.3 eV can differ, since a flatter band nearby can outweigh that state.", "The rest of the states lies in shells that aren't named, such as most elements' outer s, or in no orbital, as between the atoms. Most metals' empty p shells aren't projected on, so their neighbours' counts and shares take in part of that weight.", "These states are calculated without spin–orbit coupling, which would split Te 5p and W 5d.", "The remaining notes are on the crystal's structure and ground state.", "The gap in r²SCAN is typically 20 to 30% too narrow, by our tests."], "values": {"filled_shells": {"W 5d": {"electrons_per_atom": 3.0, "centre_eV": -4.32, "lower_mark_eV": -7.4, "upper_mark_eV": -1.9}, "Te 5s": {"electrons_per_atom": 0.6, "centre_eV": -10.0, "lower_mark_eV": -11.7, "upper_mark_eV": -5.5}, "Te 5p": {"electrons_per_atom": 1.2, "centre_eV": -5.92, "lower_mark_eV": -8.5, "upper_mark_eV": -2.7}, "O 2p": {"electrons_per_atom": 5.0, "centre_eV": -2.34, "lower_mark_eV": -6.6, "upper_mark_eV": -0.4}}, "shares_within_0.3_eV_of_the_valence_band_top_percent": {"O 2p": 98, "the rest": 1}, "shares_within_0.3_eV_of_the_conduction_band_bottom_percent": {"O 2p": 41, "Te 5s": 26, "W 5d": 19, "Te 5p": 2, "the rest": 11}, "shares_of_the_highest_filled_state_percent": {"O 2p": 99, "the rest": 1}, "shares_of_the_lowest_empty_state_percent": {"O 2p": 49, "Te 5s": 33, "W 5d": 5, "the rest": 14}}, "structure": {"cell": {"a": 4.995, "b": 5.232, "c": 7.232, "alpha": 86.32, "beta": 89.95, "gamma": 89.98}, "sites": [["W", "1a", 0, 0, 0], ["Te", "1b", 0, 0, 0.5], ["Te", "1e", 0.5, 0.5, 0], ["Te", "1h", 0.5, 0.5, 0.5], ["O", "2i", 0.1151, 1.0016, 0.7497], ["O", "2i", 0.1857, 0.3141, 0.4337], ["O", "2i", 0.1926, 0.6922, 0.0577], ["O", "2i", 0.3081, 0.1913, 0.0557], ["O", "2i", 0.3147, 0.8138, 0.434], ["O", "2i", 0.3696, 0.5009, 0.7496]], "relaxed_in": "r²SCAN", "starting_structure": "a calculated one from the Materials Project"}, "ground_state": {"method": "r²SCAN", "program": "our DFT code", "energy_above_hull_meV_per_atom": 12, "magnetic_order": "none"}, "run_times": {"this_property": ["Our DFT code, r²SCAN single point with density of states (16 atoms, 100 k-points, 968-point k-mesh for the density of states): 43 s on 16 vCPUs (AMD EPYC)."]}}